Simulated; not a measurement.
{"formula": "SrCaPtAu", "space_group": "Amm2", "property": "electric field gradients and quadrupole couplings", "method": {"name": "r²SCAN", "program": "dft", "known_error": "These runs use's own PAW data, which differ from the ground state's."}, "notes": ["The gradients are for atoms at rest. Vzz is the tensor's principal value of largest size. A coupling is the size of eQVzz/h, for the isotope's tabulated quadrupole moment Q (Stone, IAEA, INDC(NDS)-0833, 2021).", "Spin–orbit coupling is left out, which can move the gradients at and beside Pt and Au. In our tests it moved some heavy elements' by next to nothing, and Bi's in Bi₂Se₃ by over half.", "We haven't compared a gradient at Pt with measurement, so the known error doesn't cover it."], "caution": "Some of these results are doubtful; see the notes after them.", "structure": {"cell": {"a": 4.51, "b": 4.126, "c": 11.123}, "sites": [["Sr", "2a", 0, 0, 0], ["Ca", "2b", 0.5, 0, 0.281], ["Pt", "2a", 0, 0, 0.7227], ["Au", "2b", 0.5, 0, 0.5695]], "relaxed_in": "r²SCAN", "starting_structure": "a calculated one from the Alexandria database"}, "values": {"sites": {"Sr": {"Vzz_1e21_V_per_m2": 1.4, "asymmetry": 0.61, "isotope": "87Sr", "quadrupole_coupling_size_MHz": 10.3, "highest_NQR_line_MHz": 1.67}, "Ca": {"Vzz_1e21_V_per_m2": 1.12, "asymmetry": 0.67, "isotope": "43Ca", "quadrupole_coupling_size_MHz": 1.1, "highest_NQR_line_MHz": 0.225}, "Pt": {"Vzz_1e21_V_per_m2": -11.1, "asymmetry": 0.44}, "Au": {"Vzz_1e21_V_per_m2": 20.9, "asymmetry": 0.04, "Vzz_axis": "along b", "isotope": "197Au", "quadrupole_coupling_size_MHz": 276, "highest_NQR_line_MHz": 138}}}, "ground_state": {"method": "r²SCAN", "program": "dft", "energy_above_hull_meV_per_atom": null, "magnetic_order": "none"}, "notes_on_the_results": {"notes": ["By Löwdin's projections in the DFT code, Au's d orbitals hold 9.69 electrons, and dxy + dx²−y² − (dxz + dyz)/2 − dz² is −0.01, with z along the axis of Vzz. These counts move charge from anions to cations, so they compare only between sites with like neighbours, and to about 0.03 electron. A positive imbalance makes Vzz more positive, but uneven p orbitals, which aren't counted, often outweigh it.", "The gradient at Pt is what is left of large parts that cancel.", "The gradient at Au is less sure than the known error says. Those of linear gold(I) were 11 to 38% too small, and those of square-planar gold(III) up to 1.9 mm/s off, most of all where the measured one is near zero.", "At Sr, Ca and Pt, a coarser mesh of k-points may change the gradient by up to a quarter, or by 0.04 × 10²¹ V/m² where it is small.", "The remaining notes are on the crystal's structure and ground state.", "We don't give the energy above the hull, which is in doubt."]}, "run_times": {"this_property": ["r²SCAN single point with electric field gradients (4 atoms, 9,600 k-points): 2.4 min on 4 vCPUs (Intel Xeon).", "r²SCAN single point with electric field gradients on a coarser k-mesh as a check (4 atoms, 3,900 k-points): 69 s on 4 vCPUs (Intel Xeon).", "r²SCAN single point (4 atoms, 2,112 k-points): 66 s on 4 vCPUs (Intel Xeon).", "Together these used 18 vCPU-minutes."]}}